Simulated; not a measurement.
{"formula": "BiCdFeO4", "space_group": "Cmcm", "property": "band gap", "method": {"name": "HSE06, without phonons or spin–orbit coupling, but for the values that name the coupling", "program": "dft", "known_error": "In our tests on 44 magnetic insulators of 3d metals, HSE06 missed the measured gap, mostly an edge of absorption, by 0.7 eV on average, and was usually too wide."}, "notes": ["Excitations within a partly filled d shell can absorb light far below this gap.", "That is with the moments along c, and is only an estimate, since a magnet's band edges may be other states in the two methods.", "Coordinates of k are in the reciprocal axes of the conventional cell.", "The remaining notes are on the crystal's structure and ground state.", "r²SCAN+U can choose the wrong magnetic order, or give one to a crystal that really has none."], "values": {"band_gap_eV": 2.87, "gap_type": "indirect", "valence_top_at": "Γ", "conduction_bottom_at": "zone-boundary point k = (0.5, 0.5, 0)", "least_direct_gap_eV": 2.92, "least_direct_gap_at": "Γ", "band_gap_with_spin_orbit_eV": 2.61, "sizes_of_the_largest_moments_within_atomic_spheres_μB": {"Fe": 3.77, "O": 0.17}}, "structure": {"cell": {"a": 6.16, "b": 9.585, "c": 7.005}, "sites": [["Bi", "4a", 0, 0, 0], ["Cd", "4c", 0, 0.3309, 0.25], ["Fe", "4c", 0, 0.6497, 0.25], ["O", "8f", 0, 0.2417, 0.5304], ["O", "8g", 0.2366, 0.5178, 0.25]], "relaxed_in": "r²SCAN+U (U = 2.5 eV on Fe)", "starting_structure": "a calculated one from the Alexandria database"}, "ground_state": {"method": "r²SCAN+U", "program": "dft", "energy_above_hull_meV_per_atom": 107, "band_gap_eV": 2.13, "band_gap_with_spin_orbit_eV": 1.87, "magnetic_order": "antiferromagnetic"}, "notes_on_the_results": {"notes": ["The gap with spin–orbit coupling is HSE06's, less the 0.26 eV that the coupling takes from the gap in r²SCAN+U on this structure."]}, "run_times": {"this_property": ["HSE06 single point with band energies (14 atoms, 45 k-points, bands at 7 k-points, spin-polarised): 70 s on 16 vCPUs (Intel Xeon)."]}}